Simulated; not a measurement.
{"series": "A molecule breaks one of a surface atom's bonds (the etchant: Cl₂; the proton's relay: none; the surface: Ge(110), with one F on each top Ge atom; the site: 1; the atom's end groups at first: F; the kind of bond: one to the solid; the earlier steps' gas: F₂)", "what_changes": "the number of earlier steps on that atom", "about": "These values are gathered from the members' own records, and the series may have further members that aren't given here. A pair of members is compared in the methods that have both. The methods disagree on it if two put it in opposite orders, each by more than any stated margin, and it's otherwise too close to tell if one is within that margin. Signs are counted likewise. A percentage is null where the mean size is within the margin. Agreement between methods doesn't show that they're right.", "quantities": [{"quantity": "the reaction energy, in eV", "methods_and_checks": [{"for": ["0, (*Ge)(*GeF)₂GeF, bond to *GeF (a chain bond)"], "about": "Plane-wave PAW DFT on slabs in the DFT code, with no zero-point terms. A learned potential proposed the structures, r²SCAN+rVV10 converged them, and any other method is a single point on those. Where 17 saddles from the same search were set against experiments, mostly for small molecules on silicon and metals, r²SCAN+rVV10's energy from the gas was off by 0.38 eV on average (70% of their mean size), and too low in 16. Against seven measured activation energies of eliminations from silanes, halodisilanes and germanes in the gas, r²SCAN+rVV10 with zero-point terms was off by 0.18 eV on average (8%), and missed our mark on the changes between like reactions (0.28 eV off, or about 100% of their mean size). On those molecules ωB97M-V (7%) and CCSD(T) (5%) met our marks. The highest step of one atom's removal didn't predict the measured activation energies of eight whole etches of Si and SiO₂, and missed our mark. Three of those, all by halogens or their atoms, had a stage for which no path to a stable product was found, and the other five were off by 0.8 eV on average (about 80%). RPBE has no dispersion term, so can put a state that dispersion binds, as it does a large adsorbed molecule, far too high. The methods' agreement is therefore also counted without it. A value “on a cluster” is a hybrid's on the slab, corrected to the named method on a cluster that is cut from it, and so isn't independent of that hybrid's."}, {"for": ["1, (*Ge)(*GeF)GeF₂, bond to *GeF (a chain bond)", "2, (*Ge)GeF₃, bond to *Ge (a back bond)"], "about": "Plane-wave PAW DFT on slabs in the DFT code, with no zero-point terms. A learned potential proposed the structures, r²SCAN+rVV10 converged them, and any other method is a single point on those. Where 17 saddles from the same search were set against experiments, mostly for small molecules on silicon and metals, r²SCAN+rVV10's energy from the gas was off by 0.38 eV on average (70% of their mean size), and too low in 16. Against seven measured activation energies of eliminations from silanes, halodisilanes and germanes in the gas, r²SCAN+rVV10 with zero-point terms was off by 0.18 eV on average (8%), and missed our mark on the changes between like reactions (0.28 eV off, or about 100% of their mean size). On those molecules ωB97M-V (7%) and CCSD(T) (5%) met our marks. The highest step of one atom's removal didn't predict the measured activation energies of eight whole etches of Si and SiO₂, and missed our mark. Three of those, all by halogens or their atoms, had a stage for which no path to a stable product was found, and the other five were off by 0.8 eV on average (about 80%). RPBE has no dispersion term, so can put a state that dispersion binds, as it does a large adsorbed molecule, far too high. The methods' agreement is therefore also counted without it."}], "members": [{"member": "0, (*Ge)(*GeF)₂GeF, bond to *GeF (a chain bond)", "note": "Its own record lists a doubt. It's to the lowest product found. The path's own is -1.87 eV in r²SCAN+rVV10. The lowest product also has Ge57–F73 formed, which its energy includes.", "r²SCAN+rVV10": -2.13, "HSE06-D3(BJ)": -1.91, "rev-vdW-DF2": -1.68, "RPBE": -0.55, "ωB97M-V on a cluster": -2.09}, {"member": "1, (*Ge)(*GeF)GeF₂, bond to *GeF (a chain bond)", "note": "Its own record lists a doubt. A search for the etchant's first reaction there has a record of its own. Earlier steps pressed their atoms into a tight place, and the value includes the relief of any strain there.", "r²SCAN+rVV10": -2.8, "HSE06-D3(BJ)": -2.57, "rev-vdW-DF2": -2.36, "RPBE": -1.29, "ωB97M-V": -2.9}, {"member": "2, (*Ge)GeF₃, bond to *Ge (a back bond)", "note": "Its own record lists a doubt. A search for the etchant's first reaction there has a record of its own. Earlier steps left its group in a pit, and the value includes the relief of any strain there.", "r²SCAN+rVV10": -2.68, "HSE06-D3(BJ)": -2.8, "rev-vdW-DF2": -2.65, "RPBE": -3.4, "ωB97M-V": -2.67}], "agreement": {"margin": 0.03, "all methods but RPBE and ωB97M-V on a cluster": {"on_each_member's_sign": {"agree": 3, "disagree": 0}, "on_each_pair's_order": {"agree": 2, "disagree": 1}}, "all methods": {"on_each_member's_sign": {"agree": 3, "disagree": 0}, "on_each_pair's_order": {"agree": 2, "disagree": 1}}, "HSE06-D3(BJ) against r²SCAN+rVV10": {"on_each_member's_sign": {"agree": 3, "disagree": 0}, "on_each_pair's_order": {"agree": 2, "disagree": 1}, "mean_difference": 0.11, "mean_absolute_difference_as_percent_of_the_mean_size": 7.5, "mean_absolute_difference_in_changes_between_members_as_percent_of_their_mean_size": 52.2}, "rev-vdW-DF2 against r²SCAN+rVV10": {"on_each_member's_sign": {"agree": 3, "disagree": 0}, "on_each_pair's_order": {"agree": 2, "disagree": 1}, "mean_difference": 0.307, "mean_absolute_difference_as_percent_of_the_mean_size": 12.1, "mean_absolute_difference_in_changes_between_members_as_percent_of_their_mean_size": 62.7}, "ωB97M-V against r²SCAN+rVV10": {"on_each_member's_sign": {"agree": 2, "disagree": 0}, "on_each_pair's_order": {"agree": 1, "disagree": 0}, "mean_difference": -0.045, "mean_absolute_difference_as_percent_of_the_mean_size": 2.0, "mean_absolute_difference_in_changes_between_members_as_percent_of_their_mean_size": 91.7}, "RPBE against r²SCAN+rVV10": {"on_each_member's_sign": {"agree": 3, "disagree": 0}, "on_each_pair's_order": {"agree": 2, "disagree": 1}, "mean_difference": 0.79, "mean_absolute_difference_as_percent_of_the_mean_size": 50.1, "mean_absolute_difference_in_changes_between_members_as_percent_of_their_mean_size": 343.3}}}]}